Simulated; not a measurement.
{"title": "Selective deposition: Ru(EtCp)₂ [bis(ethylcyclopentadienyl)ruthenium] on a layer of the inhibitor aniline on bare Mo(110)", "layer": {"each_molecule_binds_by": "aniline → C₆H₆N* + ½ H₂", "molecules_in_the_full_cell": 4, "molecules_per_nm2": 2.6, "note": "The layer is taken as given here, whether or not it would form and last at a process's temperature."}, "notation": "A star marks what is bound to the surface, and an inhibitor's group is written as its formula in square brackets.", "series": [{"series": "Selective deposition: Ru(EtCp)₂ [bis(ethylcyclopentadienyl)ruthenium] on a layer of aniline on each surface", "what_changes": "the surface"}, {"series": "Selective deposition: each precursor on a layer of aniline on bare Mo(110)", "what_changes": "the precursor"}, {"series": "Selective deposition: Ru(EtCp)₂ [bis(ethylcyclopentadienyl)ruthenium] on a layer of each inhibitor on bare Mo(110)", "what_changes": "the inhibitor"}], "method": {"slab": "The slab was cut from the bulk crystal, with 4 atomic layers. The lowest 2 are held at the bulk's places. Its pattern was then repeated in a wider cell. Learned potentials proposed the layer's packing. For this record DFT relaxed all but the 44 held atoms of the slab's 140 (Mo₈₈C₂₄H₂₄N₄), in a periodic cell of 12.96 by 13.34 Å at 117° (1.54 nm²) that is 30 Å high. Those atoms and that height are the full layer's.", "dft": "Plane-wave PAW DFT, with a cutoff of 510 eV (around which the plane waves fade out), a 2×2 mesh of k-points shifted from Γ by 0.5 and 0.5 of a step, Gaussian smearing of 0.2 eV and a dipole correction. Each gas is one molecule in a box, at the same cutoff. Structures were converged on r²SCAN+rVV10's own forces, to 0.05 eV/Å, or at worst 0.1, unless a doubt says otherwise, by our optimiser, in which a learned potential only chooses the next point. Each energy is then a single point with a search for lower electronic states, magnetic ones included. The values in optB88-vdW and rev-vdW-DF2 are such single points on r²SCAN+rVV10's structures, and not those methods' own minima or saddles.", "search": "The structures were proposed by the potential PET-MAD (PET-MAD-S 1.6, learned from r²SCAN without spin), with D3(BJ) added. For binding, the whole precursor was dropped on the layer from up to 32 starts, and the lowest were briefly annealed with the layer. A reaction's own start counts as bound too, unless the potential's way in to it has a hump that would hinder it. A lower start behind such a hump is noted, or listed as a reaction if it binds by over 1.8 eV. Each search's energies count from the lowest, in DFT, of a few forms of the layer alone, among them any lower one that it had itself made. These reactions were searched, unless a note says otherwise: the sort that is fastest on the clean face and up to two others, at the roomiest places that the layer leaves, and the likeliest of a few sorts of attack on the inhibitor. For each, the precursor was lowered into the layer from up to 32 starts, held with its bonds half made, and annealed. The lowest structures were climbed to saddles, or scanned along those bonds. Where the top was low, the precursor was also drawn back out by stages, to look for a higher point on its way in. DFT then converged the best path's top and its products, but didn't follow the path between them. A saddle has a negative curvature in DFT along the reacting bonds, and may have soft unstable motions besides. Where none was reached, the top is a structure that springs held, without the springs' energy, which can lie above or below the true saddle. Where the way in has a top too, the values are for the one whose free energy at 500 K is estimated to be higher, and each rate takes whichever is higher by its own method and temperature. A second learned potential also annealed some of the best structures, and its structure is used where DFT found that clearly lower. A lower pose or path, or another reaction altogether, may exist.", "warnings": "The optimiser's points go through the program's interface for dynamics, which can warn of a trajectory's energy whenever the search jumps to an unrelated structure. A real change of electronic state at a given structure shows against its single point, and is then listed as a doubt.", "states": "All of these are r²SCAN+rVV10's, unless a key names another method. An atom's number is its place in the cell, and a bonded neighbour is any atom within about 1.3 times the sum of the covalent radii, which at a saddle can be a mere contact. Energies count from the surface before the step, with any arriving gas far away. Atoms' moments are Hirshfeld's. The dipole is the whole cell's, and is positive where its positive end is on top. The room above a site is the mean distance to the inhibitors' nearest heavy atom from points 1.5, 3 and 4.5 Å above it, each counted up to 6 Å. Positions are those of the precursor and the atoms that hold it, with the vacuum along +z.", "rates": "Rates are by transition-state theory, from each named method's energies on r²SCAN+rVV10's structures, with a value for each temperature. The spread is the range of the methods' logarithms. rev-vdW-DF2 and optB88-vdW are close kin, so their agreement shows little. Gases are ideal, with their translation, rigid rotation, symmetry number and spin. Estimated vibrations come from a rule of ours, which turns a gas's rigid motions into soft vibrations and is fitted to calculated ones, so their prefactors are only typical ones. On 919 calculated states, most of them outside that fit, it misses the free energy's thermal part by 12% on average (about 13-fold in a rate at 280 °C), and by far more with bulky ligands, so it's shifted to match a like calculated state where there is one. For a bulky precursor that is bonded or reacting on an insulator's layer, that shift instead comes from fits of ours to how tightly its structure is held, made on about 4,000 calculated states. With each face left out in turn, they miss those states' thermal part by 5% on average (about threefold in a rate at 250 °C). They're less sure in the most crowded states, and at a top that is no saddle. On a conductor's layer the same fits are used, and are less sure, since they were made on insulators. They're corrected there by half of their mean miss on the clean face, for that precursor or else for others. Every site is taken to cover 0.2 nm², to match the calculated one, to ignore its neighbours and to trap each molecule that strikes it while it's empty. Desorption follows from that by detailed balance. “At once” marks a constant over kT/h, about 10¹³ s⁻¹, where this theory fails and no spread is given. A reaction's rate is how fast an unreacted site is converted for good, if that were its only reaction. A product can fall back until its by-product leaves, or until a further step uses it up, which is assumed to take a second. Only the time that a site spends unreacted is counted, so a rate can exceed that step's. An H atom that splits off an arriving molecule on a metal is assumed not to return. The rate includes the wait for a molecule, so it can't exceed the collisions, and methods that all reach that limit may still differ on the barrier. Tunnelling, other conformers and a weakly bound molecule's free gliding are left out, so the spread isn't the whole error. These are single steps on an ideal face, and not rates of growth."}, "known_errors": ["A second check judged r²SCAN+rVV10's mean errors by pass marks that we fixed beforehand. Its measurements are mostly of small molecules, and its desorptions mostly of weakly bound ones, near 200 K. The 55 free-energy barriers to desorption from metals were 22% off, mostly too high, which passes, but is no better than guessing one value for all (rev-vdW-DF2 was 30% off, mostly too low, and misses). Without Au and Ag r²SCAN+rVV10's error is 32%, which would miss. The 31 on bare oxides and graphite were 18% off, which passes (rev-vdW-DF2 was 29% off, and misses). The 20 prefactors of desorption were 1.5 decades off, mostly too high, which only just passes, but is no better than guessing one value for all. The 16 free-energy barriers to a first reaction on metals were 26% off, mostly too low, which misses (rev-vdW-DF2 was 26% off, mostly too low, and misses). The 14 free-energy barriers to a layer's decomposition on metals were 51% off, mostly too high, which misses, and is no better than guessing one value for all (rev-vdW-DF2 was 50% off, and misses). The worst was four times too high, in a perfect layer that left its fragments no free site, and 3 more layers gave no value. The 10 chances that a precursor reacts at a collision were 4.2 decades off, too high in 8, which misses, and is no better than guessing one value for all (rev-vdW-DF2 was 4.0 decades off, too high in 8, and misses). About half of those references are our estimates from the dose that saturates a face, whereas the calculation is for its best site. The 12 chances that H₂ or CH₄ reacts at a collision with a metal were 1.6 decades off, too high in 12, which passes (rev-vdW-DF2 was 1.0 decades off, too high in 10, and passes). The 43 full layers' densities were 27% off, which misses. On metals the outcome was right for 42 of 43 molecules that react on heating, and 18 of 27 that leave whole, which misses. Another 5 of its slowest cases hadn't ended. No rate was checked for a precursor of Mo, Ru or Hf, on a native oxide, or for any precursor on a layer.", "The layer is one packing in a small periodic cell, on an ideal slab, and a missing molecule repeats in every cell. A real layer has a range of gaps, and boundaries and dirt, and can spread aside to make room. A co-reactant can also change it, as by hydrolysing a silane's remaining ligands. So these numbers don't say whether a real film grows. No barrier in a layer has been checked against a measurement.", "Forty cases on layers were searched again, from another seed and with twice the effort. In r²SCAN+rVV10, 76 bound states moved by 0.06 eV on average (5% of the binding), and three were lower by 0.2 to 0.9 eV. 126 reactions' tops moved by 0.15 eV (13% of their mean distance from the gas's level): 12 were lower by 0.2 to 1.3 eV, and 14 higher by 0.2 to 1.0. Both searches share their potentials and their rules for sites, and can miss the same path.", "Outside the rates, energies are electronic ones, extrapolated to no smearing, with no zero-point, thermal or entropy terms and no spin–orbit coupling. They hold for this slab and coverage, and the slab's size wasn't varied for this case.", "These are calculated steps on ideal slabs, and no forecast of whether or where a film grows, even where the methods agree. A rule that we built on such steps called 22 of 50 published cases of selective deposition rightly (44%), where always saying “no selectivity” gets 25."], "on_the_layer_with_one_molecule_missing": {"the_layer_alone": {"room_above_the_roomiest_site_Å": 3.7, "work_function_eV": 3.27, "dipole_e_Å": 1.34}, "binding": {"value": {"quantity": "adsorption energy of the whole precursor, which is negative where it binds", "eV": {"r²SCAN+rVV10": -1.02, "optB88-vdW": -0.92, "rev-vdW-DF2": -0.75}, "agreement": "The slab's 3 methods with dispersion agree on the sign, and span 0.27 eV, or 26% of r²SCAN+rVV10's value."}, "held_by": "bonding of its Ru to the face's Mo, bonding of its H to the face's Mo and bonding of its C to the face's Mo", "shortest_distances_Å": {"its H to the face's Mo": 1.93, "its Ru to the face's Mo": 2.58}, "height_of_its_Ru_above_the_undisturbed_layer's_highest_heavy_atom_Å": -0.1, "bader_charge_of_the_bound_molecule_e": -0.85}, "reactions": [{"sort": "scission of one of its C–H bonds", "equation": "Ru(EtCp)₂ → C₁₄H₁₇Ru* + H*, by C–H scission"}], "not_searched": ["No further reaction was searched, since in the learned potential the precursor reacts freely with the face itself."], "rates": {"celsius": [150, 250, 350], "gas_pressure_Pa": 10, "log10_collisions_with_a_site_per_second": [4.2, 4.1, 4.1], "the_whole_molecule": {"vibrations": "estimated", "entropy_of_adsorption_J_per_mol_K_at_250_C_and_1_bar": -187, "desorption": {"log10_prefactor_per_second_at_250_C": 17.7, "arrhenius_activation_energy_eV_at_250_C": {"r²SCAN+rVV10": 1.06, "rev-vdW-DF2": 0.79, "optB88-vdW": 0.96}, "log10_rate_constant_per_second": {"r²SCAN+rVV10": [5.0, 7.5, 9.1], "rev-vdW-DF2": [8.3, 10.1, 11.3], "optB88-vdW": [6.3, 8.5, 9.9], "spread": [3.3, 2.6, 2.2]}}, "log10_share_of_sites_taken_if_it_did_not_react": {"r²SCAN+rVV10": [-0.9, -3.3, -5.0], "rev-vdW-DF2": [-4.1, -6.0, -7.2], "optB88-vdW": [-2.1, -4.3, -5.8], "spread": [3.2, 2.7, 2.2]}}, "reactions": [{"equation": "Ru(EtCp)₂ → C₁₄H₁₇Ru* + H*, by C–H scission"}]}}, "run_times": ["annealing of the layer with the learned potential PET-MAD and D3(BJ), 2 runs (127 to 140 atoms): 355 to 423 s each on 16 vCPUs (AMD EPYC).", "search for the precursor's poses on the layer with the learned potential PET-MAD and D3(BJ), 2 runs (160 to 173 atoms): 709 to 731 s each on 16 vCPUs (AMD EPYC).", "search for the precursor's reaction in the layer with the learned potential PET-MAD and D3(BJ), 4 runs (160 to 173 atoms): 1,494 to 2,757 s each on 16 vCPUs (AMD EPYC, Intel Xeon).", "r²SCAN+rVV10 relaxation of a molecule in the DFT code, with the learned potential PET-MAD choosing the steps (33 atoms): 253 s on 16 vCPUs (AMD EPYC).", "r²SCAN+rVV10 single point of a molecule in the DFT code, with a search for lower electronic states (33 atoms): 33 s on 16 vCPUs (AMD EPYC).", "r²SCAN+rVV10 relaxation, with the learned potential PET-MAD choosing the steps, 11 runs (127 to 173 atoms): 79 to 951 s each on 16 vCPUs (AMD EPYC).", "anneals by molecular dynamics, and relaxations with a learned potential, and not DFT, 6 runs (160 to 173 atoms): 80 to 230 s each on one shared H100.", "r²SCAN+rVV10 single point, with a search for lower electronic states, 12 runs (127 to 173 atoms): 1,040 to 6,677 s each on 16 vCPUs (AMD EPYC, Intel Xeon).", "r²SCAN+rVV10 search for a saddle in the DFT code, with the learned potential PET-MAD choosing the steps, 6 runs (160 to 173 atoms): 307 to 1,915 s each on 16 vCPUs (AMD EPYC, Intel Xeon).", "r²SCAN+rVV10 search for a saddle in the DFT code, with the learned potential PET-MAD choosing the steps (173 atoms): 7,805 s on 32 vCPUs (Intel Xeon).", "r²SCAN+rVV10 single point, with a search for lower electronic states (173 atoms): 451 s on 32 vCPUs (AMD EPYC).", "r²SCAN+rVV10 held relaxation, with the learned potential PET-MAD choosing the steps (173 atoms): 366 s on 16 vCPUs (AMD EPYC).", "r²SCAN+rVV10 relaxation of a molecule in the DFT code, with the learned potential PET-MAD choosing the steps (17 atoms): 179 s on 8 vCPUs (Intel Xeon).", "r²SCAN+rVV10 single point of a molecule in the DFT code, with a search for lower electronic states (17 atoms): 286 s on 8 vCPUs (Intel Xeon).", "rev-vdW-DF2 single point, with a search for lower electronic states, 10 runs (127 to 173 atoms): 466 to 2,053 s each on 16 vCPUs (AMD EPYC, Intel Xeon).", "optB88-vdW single point, with a search for lower electronic states, 10 runs (127 to 173 atoms): 502 to 2,265 s each on 16 vCPUs (AMD EPYC, Intel Xeon).", "rev-vdW-DF2 single point of a molecule in the DFT code, with a search for lower electronic states (33 atoms): 31 s on 16 vCPUs (Intel Xeon).", "optB88-vdW single point of a molecule in the DFT code, with a search for lower electronic states (33 atoms): 23 s on 16 vCPUs (AMD EPYC).", "rev-vdW-DF2 single point, with a search for lower electronic states, 2 runs (173 atoms): 324 to 816 s each on 32 vCPUs (AMD EPYC).", "optB88-vdW single point, with a search for lower electronic states, 2 runs (173 atoms): 224 to 1,037 s each on 32 vCPUs (AMD EPYC, Intel Xeon).", "rev-vdW-DF2 single point of a molecule in the DFT code, with a search for lower electronic states (17 atoms): 34 s on 8 vCPUs (Intel Xeon).", "optB88-vdW single point of a molecule in the DFT code, with a search for lower electronic states (17 atoms): 35 s on 8 vCPUs (Intel Xeon)."]}